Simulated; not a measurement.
{"formula": "CaV2O6", "space_group": "C2/m", "property": "the gap and the moments in a hybrid functional", "method": {"name": "a hybrid functional, starting from the crystal as relaxed in r²SCAN", "program": "dft", "settings": {"hybrid": "r2SCAN0"}, "run_in": "r²SCAN0", "as_run": ["The DFT code calculated the crystal as relaxed in r²SCAN, with no atom moved, in r²SCAN0, which has 25% exact exchange at every range, with the rest of exchange and correlation from r²SCAN."], "in_general": "Bands and any moments are made self-consistent in the hybrid from the ground state's magnetic order, with atoms held and without spin–orbit coupling. The less a crystal screens, the more exact exchange it needs. In our tests against 125 nonmagnetic solids' measured gaps, HSE06 was mostly nearer where PBE0 gave under 5 eV, which averaged 0.5 too wide. PBE0 was nearer above. Beyond 6.5 eV both fell short. The DFT code gives the levels and the moments, and our own scripts find the band edges among them."}, "notes": ["The DFT code calculated the crystal as relaxed in r²SCAN, with no atom moved, in r²SCAN0, which has 25% exact exchange at every range, with the rest of exchange and correlation from r²SCAN."], "structure": {"cell": {"a": 10.114, "b": 3.636, "c": 7.131, "beta": 103.5}, "sites": [["Ca", "2a", 0, 0, 0], ["V", "4i", 0.2362, 0, 0.6712], ["O", "4i", 0.0902, 0, 0.7284], ["O", "4i", 0.246, 0, 0.3964], ["O", "4i", 0.3601, 0, 0.874]], "relaxed_in": "r²SCAN", "starting_structure": "a calculated one from the Materials Project"}, "values": {"band_gap_by_r²SCAN0_in_eV": 5.54}, "notes_on_the_results": {"notes": ["Band gap (r²SCAN0): 5.54 eV, indirect, from the zone-boundary point k = (1, 0, 0) to the zone-boundary point k = (0.5, 0.5, 0). The least direct gap is 5.58 eV, at the zone-boundary point k = (1, 0, 0). r²SCAN's own gap is 3.20 eV, and its least direct gap is 3.23 eV. Here k is in the reciprocal axes of the conventional cell."]}, "run_times": {"this_calculation": ["r²SCAN0 single point with band energies (9 atoms, 50 k-points, bands at 6 k-points): 13 s on 16 vCPUs (AMD EPYC)."]}}